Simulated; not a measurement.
{"formula": "InSiSe3", "space_group": "P-31m", "property": "point defect", "of": {"defect": "F on Se's site"}, "method": {"name": "r²SCAN+rVV10 supercell at one k-point, searched from several starting structures in PBEsol, corrected for its size, and set against HSE06's band edges", "program": "VASP 6.6.1, with our DFT code for the band edges and the permittivity, and pydefect 0.10.1 for the correction", "known_error": "Twenty donors' levels were 0.15 eV from measured ones on average, but the seven deeper than 0.1 eV were 0.4 off and the worst 1.4; formation energies were 0.5 eV off for Schottky and Frenkel pairs, nearly all in halides, and a like calculation of neutral oxygen vacancies was 0.8 eV off."}, "notes": ["Charges from +1 to −1 were calculated, in a supercell of 60 atoms whose images lie 11.3 Å apart. There, at one mean-value k-point, away from Γ, VASP relaxed nine defect structures with PBEsol, and then, with r²SCAN+rVV10, the best at each charge that the defect held. A relaxation stops, often at its first step in the second functional, once it is predicted to gain under 4 meV more in the first or 8 meV in the second, and that gain is counted. One that runs out of steps may have up to 50 meV left. The size correction (after Kumagai and Oba) uses a static permittivity of 6.4 to 16.7 by axis.", "Only the nearest neighbours are listed, so longer bonds may be left out.", "The remaining notes are on the crystal's structure and ground state.", "The gap in r²SCAN+rVV10 is typically 20 to 30% too narrow, by our tests."], "caution": "Some of these results are doubtful; see the notes after them.", "values": {"host_band_gap_eV": 1.64, "stable_charges": null, "transition_levels": [{"charges": "+1/0", "above_valence_band_eV": null, "below_conduction_band_eV": null}, {"charges": "0/-1", "above_valence_band_eV": null, "below_conduction_band_eV": null}], "formation_energy_with_fermi_level_at_valence_band_top_eV": {"+1": -0.16, "0": null, "-1": 2.8}, "formation_energy_with_fermi_level_in_mid_gap_eV": null, "growth_for_these_energies": {"favours_the_defect": "most", "chemical_potentials_from_elements_at_0_K_eV": {"F": -4.25, "Se": -0.89}, "in_equilibrium_with": ["elemental Si", "solid InSe from the Materials Project", "solid SiF₄ from the Materials Project"]}, "unpaired_electrons": {"+1": 0, "0": 1, "-1": 0}}, "structure": {"cell": {"a": 6.519, "c": 6.788}, "sites": [["In", "2c", "1/3", "2/3", 0], ["Si", "2e", 0, 0, 0.1677], ["Se", "6k", 0.3362, 0, 0.2608]], "relaxed_in": "r²SCAN+rVV10", "starting_structure": "a calculated one, made by putting other elements into a structure from the Materials Project or the Crystallography Open Database and relaxing it with the learned potential PET-OMat"}, "ground_state": {"method": "r²SCAN+rVV10", "program": "our DFT code", "energy_above_hull_meV_per_atom": 0, "magnetic_order": "none"}, "notes_on_the_results": {"notes": ["Aligned by the mean electrostatic potential, HSE06's valence-band top lies 0.25 eV below r²SCAN+rVV10's, and its conduction-band bottom 0.14 eV above r²SCAN+rVV10's, whose gap is 1.25 eV with the supercell's settings. Unless it is said below, a deep level stays put while those edges move, so its depth changes by that edge's shift.", "The charges' crossing (+1/−1) lies 1.48 eV above the valence-band top.", "At a charge of +1, it has 1 Si at 1.63 Å, where Se had 1 Si at 2.28 Å, and lies 0.8 Å off the site. At a charge of −1, it has 1 Si at 1.63 Å, where Se had 1 Si at 2.28 Å, and lies 1.0 Å off the site. At a charge of 0 the defect has the localised electron. 35% of its orbital is on one In, with 41% in all on four Se nearby. The In's 5 bonds to Se, of 2.65 to 2.82 Å, lengthen by between 0.11 and 0.14 Å. The In moves 0.32 Å relative to those neighbours.", "The following capture's numbers are only for information, and aren't settled, since the energy of one of its two charges isn't. At a charge of 0 the defect can capture a hole from the valence-band top, which frees 1.36 eV. The atoms then move, by 5.3 amu^½ Å in mass-weighted distance, and give 0.55 eV to phonons, so the emission peaks at 0.81 eV. Of that relaxation, 0.12 eV is the correction for the cell's size, mostly for the ions' polarisation beyond it. The motion and its forces are only those within the cell. By the forces that set off that motion, the phonons' mean energy is 18 meV, and so the Huang–Rhys factor is 31. That makes the band 0.23 eV wide at half its height in the cold, and 0.40 eV at 300 K. The two states' parabolas cross 0.30 eV up, which is the classical barrier to capture without light. Any error in HSE06's gap passes into these energies.", "At a charge of 0 the electron is loosely trapped. In our tests such ones came out up to 1.1 eV deeper than in HSE06, so that charge's energy and levels aren't settled. That charge may be the lowest in mid-gap, so the energy there isn't settled.", "These numbers aren't settled, and are only for information. The charges that came out stable are +1, 0 and −1. With the Fermi level at the valence-band top, the formation energy came out at 1.20 eV at a charge of 0. A localised carrier's energy is from an orbital of the distorted cell without it, and moves with its band edge from r²SCAN to HSE06. Counted from the valence-band top, the runs put the level (+1/0) at 1.36 eV and the level (0/−1) at 1.60 eV. In mid-gap the formation energy came out at 0.66 eV.", "F₂ is taken as no richer than at 1000 K and 1 bar, and all else is at 0 K. With the Fermi level less than 0.16 eV above the valence-band top its energy is below zero, so it would form until it had pushed the Fermi level back."]}, "run_times": {"this_property": ["Our DFT code, r²SCAN single point, 2 runs (10 atoms): 7 s (4×4×4 k-mesh) and 15 s (192 k-points) on 4 vCPUs (Intel Xeon).", "Our DFT code, r²SCAN single point with band energies, 4 runs (10 atoms): from 7 s (4×4×4 k-mesh, bands at 15 k-points) to 13 s (4×4×4 k-mesh, bands at 55 k-points) on 4 vCPUs, summing to 40 s.", "Our DFT code, HSE06 single point with band energies (10 atoms, 4×4×4 k-mesh, bands at 3 k-points): 64 s on 16 vCPUs (AMD EPYC).", "Our DFT code, r²SCAN DFPT Γ-point phonons, permittivity and Born charges with their ground state (10 atoms, 4×4×4 k-mesh, 6×6×6 k-mesh for the density and further k-points of its own for the field's response): 80 s on 16 vCPUs (AMD EPYC).", "pydefect, finite-size charge corrections, 20 runs: 2 to 4 s each on 4 vCPUs (AMD EPYC), summing to 60 s.", "Its runs, timed or not, include those on the perfect crystal, and any on an element, but not those behind its hull of competing phases."]}}